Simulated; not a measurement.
{"formula": "Zr4Zn3", "space_group": "I4/mmm", "property": "relaxed structure and formation energy", "method": {"name": "r²SCAN", "program": "dft", "known_error": "On alloys and other crystals with few anions or none in our tests, it missed measured formation enthalpies by 0.05 eV per atom and volumes by 1.5% on average. Its competing phases and elements may have used any of our builds. Put on one zero, their energies agreed within 0.13 meV per atom in nine of ten, but about one magnetic run in fifty ended in another state."}, "notes": ["A learned potential took the relaxation's first steps, and DFT finished it. No distortion of lower symmetry was looked for, except any that an order of spins or orbitals brings, so the crystal may be unstable against one.", "The hull is built from a list of measured and predicted phases of these elements, in the same method. Most of those were relaxed by a learned potential and then loosely by DFT, which in a few left the potential's cell as it was.", "In our tests the cohesive energies of 22 transition metals missed by 0.4 eV per atom on average, and a compound carries its elements' errors in proportion.", "The states at the Fermi level are averaged over about 0.1 eV.", "A label such as Zr1 counts that element's sites, in the structure's order.", "The formation energy is relative to ω-Zr (lower in r²SCAN than its usual form) and hcp Zn."], "caution": "Some of these results are doubtful; see the notes after them.", "structure": {"cell": {"a": 3.13, "c": 27.667}, "sites": [["Zr", "4e", 0, 0, 0.1523], ["Zr", "4e", 0, 0, 0.4308], ["Zn", "2a", 0, 0, 0], ["Zn", "4e", 0, 0, 0.2754]], "relaxed_in": "r²SCAN", "before_relaxation": {"source": "a calculated one from the Alexandria database", "space_group": "I4/mmm", "cell": {"a": 3.094, "c": 28.591}, "sites": [["Zr", "4e", 0, 0, 0.1522], ["Zr", "4e", 0, 0, 0.43], ["Zn", "2a", 0, 0, 0], ["Zn", "4e", 0, 0, 0.2766]]}}, "values": {"formation_energy_eV_per_atom": -0.179, "energy_above_hull_meV_per_atom": 97, "cohesive_energy_eV_per_atom": 4.06, "band_gap_eV": 0.0, "states_at_fermi_level_per_eV_per_atom": 0.74, "unenhanced_sommerfeld_coefficient_mJ_per_K2_per_mol_of_atoms": 1.75, "density_g_per_cm3": 6.87, "volume_Å3_per_atom": 19.36, "magnetic_order": "ferromagnetic", "kind_of_order_is_decided_in_this_method": false, "net_moment_μB_per_formula_unit": 0.57, "dimensions_of_bonding": 3, "is_polar": false, "nearest_neighbours_Å": {"Zn–Zn": 2.62, "Zr–Zn": 2.93}, "neighbours": {"Zr1": "4 Zn at 2.98 Å and 8 Zr (4 at 3.13 and 4 at 3.19 Å)", "Zr2": "4 Zn at 2.93 Å and 8 Zr (4 at 3.13 and 4 at 3.19 Å) [cuboctahedron]", "Zn1": "8 Zr at 2.93 Å and 4 Zn at 3.13 Å [cuboctahedron]", "Zn2": "8 Zn (4 at 2.62 and 4 at 3.13 Å) and 4 Zr at 2.98 Å"}, "lowest_mixture_of_other_formulas": [{"formula": "ZrZn", "space_group": "Pm-3m", "share_of_atoms": 0.857, "formation_energy_eV_per_atom": -0.322, "structure_is_from": "the Materials Project"}, {"formula": "Zr", "share_of_atoms": 0.143}], "energy_above_that_mixture_meV_per_atom": 97}, "notes_on_the_results": {"notes": ["Another structure of this formula, one from Alexandria in space group P6/mmm, lies 78 meV per atom below the crystal. That structure has a formation energy of −0.257 eV per atom and 18.8 Å³ per atom, and is listed with 7 atoms in its primitive cell. On its own mesh of k-points, that structure's gap is zero in r²SCAN.", "The magnetic order is undecided, since the lowest states are too close to rank with confidence. DFT often gives a metal weak moments that the real one lacks, so this one's may not be real."]}, "run_times": {"relaxation_and_ground_state": ["The learned potential PET-MAD, first guess at the structure, which DFT may not use (7 atoms): 9 s on 4 vCPUs (AMD EPYC).", "r²SCAN single point, 8 runs (7 atoms): from 7 s (256 k-points, light settings) to 28 s (648 k-points, spin-polarised) on 4 vCPUs (Intel Xeon), summing to 2.2 min.", "r²SCAN single point, 2 runs (14 atoms, 128 k-points, spin-polarised, light settings): 6 to 8 s each on 16 vCPUs.", "r²SCAN relaxation, 3 runs (7 atoms): from 6 s (648 k-points, 6 steps) to 22 s (648 k-points, spin-polarised, 5 steps) on 16 vCPUs, summing to 43 s.", "r²SCAN single point with band energies (7 atoms, 648 k-points, bands at 198 k-points, spin-polarised): 33 s on 16 vCPUs (Intel Xeon).", "Together these used 33 vCPU-minutes."]}}